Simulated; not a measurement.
{"property": "capture of carriers at a defect's level", "host": "α-quartz SiO₂", "formula": "SiO2", "space_group": "P3_221", "defect": "an interstitial H next to an interstitial O", "symbol": "H_i–O_i", "level": "(0/-1)", "method": "Every value is calculated by DFT, and not measured, in our plane-wave PAW DFT code. Each is under its method's name: the screened hybrid HSE06; DD-r²SCAN, which is r²SCAN with a share of 1/ε∞ = 0.417 of unscreened exact exchange; the middle-range hybrid HISS; or plain r²SCAN, whose gap is too narrow. The cell has 144 sites, on r²SCAN's lattice, with one mean-value k-point and smooth cutoffs centred on 510 eV (HSE06 and HISS) and 540 eV (DD-r²SCAN and r²SCAN). Each charge's start came from a search of many sites, shapes and spins in r²SCAN and HSE06, on an earlier build. HSE06 relaxed those starts. To find two states that a downhill path joins, one charge's structure is then given the other charge and relaxed. Each method relaxed both states at those spins, and followed each along the line through the minima, with closed shells kept unpolarised. Lower electronic states were searched for at both minima's structures, and not at the other points. The points take a looser SCF tolerance than the default, which moved a test's energy by under 0.2 meV. Where the carrier leaves its orbital on the defect, the difference of the two curves is extended as a straight line. Levels have Kumagai and Oba's correction (Phys. Rev. B 89, 195205), and count from that method's own band edges. The ions beyond the cell are added, as a second vibration that a point charge displaces, to the relaxation energies, Huang–Rhys factors, light, barriers and cross-sections. Cross-sections follow Alkauskas, Yan and Van de Walle (Phys. Rev. B 90, 075202), on each method's anharmonic curves. All take HSE06's electron–phonon coupling with the bands within 26 meV of the edge, uncorrected for the cell's charge, and a point charge's Sommerfeld factor at HSE06's harmonic mean mass. That analysis is by our own code. There is no spin–orbit coupling, dispersion term, vibrational entropy or narrowing of the gap by vibrations.", "lab_check": {"result": "This kind missed most of the marks that were set before it was compared with measurements. Only its levels passed. The figures are HSE06's, mostly for Si, Ge and GaN, and no gate oxide or silicon nitride was checked.", "levels": "Passed in HSE06 and DD-r²SCAN, and missed in the other two. 55 of 57 were found, and missed by 0.13 eV on average (10% of the gap), and by up to 0.67. DD-r²SCAN's missed by 0.13, HISS's by 0.18 and r²SCAN's by 0.28. Differences within a host missed by 0.14 eV, which is 90% of their mean size, though those over 0.2 eV had the right sign in 93% of pairs. The only three in oxides (Ga₂O₃ and ZnO) were all about 0.4 eV too shallow (34 to 71% of their depth). HSE06's gaps of GaN and AlN are 8% too narrow, and the other hybrids' 5 to 16% too wide. Oxides' gaps may be further off.", "relaxation_energies": "Missed. 20 were too large by 0.17 eV on average (53% of the measured mean), as an offset and not a factor, and the other hybrids' were larger still. In GaN about 0.07 eV of that comes from how the measured ones are defined. Changes within a host were good to 28%, and those over 0.1 eV had the right sign in 96% of pairs. Ten phonon energies were 37% too low, largely as they leave out the ions beyond the cell.", "light": "Missed. All 16 energies were too low, by 0.45 eV on average (17%; DD-r²SCAN's missed by 12% and HISS's by 11%) and by up to 1.3 in ZnO, though changes over 0.2 eV within a host all had the right sign. Ten widths in GaN were within 11% on average, but their order was unreliable.", "cross_sections": "Missed badly. 30 of 44 got a value. The 16 that release under three times their relaxation energy were off by a median factor of 10, and by up to 10⁵. The other 14 were off by a median factor of about 6,000, and by up to 10¹⁰ or more, nearly all too low, as were all 7 at attractive centres.", "barriers": "Missed. The cross-sections' own had a value for only 11, which missed by 0.02 eV on average, or as much as their size. Of the 16 classical barriers on the curves, 8 were under 0.1 eV, and the rest were 0.12 to 2.3 eV. So a high barrier or a small cross-section here doesn't show that the real capture is slow."}, "known_error": "A random sample, of 69 levels of 25 defects, was repeated in HSE06 in a cell about twice as large, at one k-point. In gaps over 2 eV the levels moved by 0.3% of the gap on average, the relaxation energies by 1.5% of their mean and the barriers by 5% of theirs. In narrower gaps those were 1.3%, 7% and 27%, the last mostly in a few cases. Cross-sections typically moved under twofold, but at worst by over 10⁵ (in Ge). By the later, fuller set of those repeats, about one in nine distances between the minima, and one in seven Huang–Rhys factors, moved by 10% or more. Searching 26 crossings in all coordinates changed their barriers by about 20% of their mean, and lowered 5 by over 0.1 eV. In a small cell, VASP's HSE06 repeated 172 sums of the two relaxation energies to 0.3% of their mean in the wider gaps, and to 0.5% in the narrower. In one more it ended in another electronic state, and was 55% higher. A barrier that rests on an extended curve is rough. Searching 61 defects again, with three times the random moves, found a lower state at 7 of their 183 stable charges (4%).", "definitions": "Q is the mass-weighted distance along the straight line from the higher charge's minimum (x = 0) to the lower's (x = 1). A charge's relaxation energy is its energy at the other's structure above its own minimum. Its phonon energy is from the cell's curvature along Q about that minimum, and its Huang–Rhys factor counts the phonons in its relaxation. A barrier on the curves is the least classical energy at which the two states meet, with the carrier at its band's edge. Tunnelling or a crossing off the line can make a real activation energy far lower, and a repulsive centre's field adds to it. Marcus's is (released − λ)²/4λ, for the mean relaxation energy λ, where the two are within twofold. A capture is inverted if it releases more than the final charge's relaxation energy. Light's energies are vertical ones, between the level and that band's edge. They're given where they lie in the gap and both charges keep the carrier on the defect, and don't show that it glows. A width is at half height, for a Gaussian. It takes one vibration along the line for all those in the cell, and so is narrower than they would give wherever soft and stiff ones both take part. A cross-section is for direct capture by many phonons alone, into one final structure, and is the coefficient over √(3kT/m), with the density-of-states mass. It leaves out capture through excited or hydrogen-like states, other vibrations, Auger capture and light, so a real one can be far larger. The carrier is taken to be in its band, though many oxides trap holes by themselves. A host's atom between the sites, with an empty site beside it, has sometimes just swung aside by about 1 Å, with its bonds whole. A small v is a vacancy.", "notes_with_values_in_HSE06_unless_they_name_another_method": ["Some of these results are doubtful; see the notes after them."], "band_gap_eV": {"HSE06": 7.82, "DD-r²SCAN": 10.58, "HISS": 8.97, "r²SCAN": 6.61}, "level_above_valence_band_eV": {"HSE06": 2.96, "DD-r²SCAN": 4.82, "HISS": 3.64, "r²SCAN": 2.19}, "distance_between_the_minima_u½Å": {"HSE06": 3.21, "DD-r²SCAN": 4.57, "HISS": 4.38, "r²SCAN": 3.08}, "longest_move_of_an_atom_Å": {"HSE06": 0.55, "DD-r²SCAN": 0.52, "HISS": 0.5, "r²SCAN": 0.53}, "part_of_each_relaxation_energy_from_ions_beyond_the_cell_eV": 0.33, "states": [{"charge": 0, "net_spin_μB": 1, "structure_in_HSE06": "One O lies between the sites, with 1 H at 0.97 Å, 1 Si at 1.95 Å and 4 O at 2.08 to 2.49 Å. One H lies between the sites, with 1 O at 0.97 Å. Those two atoms are 0.97 Å apart.", "relaxation_energy_eV": {"HSE06": 1.79, "DD-r²SCAN": 2.14, "HISS": 2.05, "r²SCAN": 1.49}, "phonon_energy_meV": {"HSE06": 35, "DD-r²SCAN": 28, "HISS": 28, "r²SCAN": 35}, "Huang_Rhys_factor": {"HSE06": 44.0, "DD-r²SCAN": 67.0, "HISS": 64.0, "r²SCAN": 36.0}}, {"charge": -1, "net_spin_μB": 0, "structure_in_HSE06": "One O lies between the sites, with 1 H at 0.95 Å and 1 Si at 1.74 Å. One H lies between the sites, with 1 O at 0.95 Å. Those two atoms are 0.95 Å apart.", "relaxation_energy_eV": {"HSE06": 2.28, "DD-r²SCAN": 2.96, "HISS": 2.93, "r²SCAN": 2.13}, "phonon_energy_meV": {"HSE06": 42, "DD-r²SCAN": 54, "HISS": 52, "r²SCAN": 41}, "Huang_Rhys_factor": {"HSE06": 49.0, "DD-r²SCAN": 52.0, "HISS": 53.0, "r²SCAN": 46.0}}], "electron_capture": {"reaction": "H_i–O_i(0) + e⁻ → H_i–O_i(-1)", "centre": "neutral", "energy_released_eV": {"HSE06": 4.86, "DD-r²SCAN": 5.76, "HISS": 5.34, "r²SCAN": 4.41}, "Marcus's_barrier_eV": {"HSE06": 0.99, "DD-r²SCAN": 1.01, "HISS": 0.81, "r²SCAN": 0.94}, "emitted_light_eV": {"HSE06": 2.59, "DD-r²SCAN": 2.8, "HISS": 2.4, "r²SCAN": 2.29}, "its_width_at_0_K_eV": {"HSE06": 0.81, "DD-r²SCAN": 0.68, "HISS": 0.71, "r²SCAN": 0.79}, "absorbed_light_that_frees_the_carrier_eV": {"HSE06": 6.65, "DD-r²SCAN": 7.9, "HISS": 7.39, "r²SCAN": 5.9}, "doubts_on_the_cross_section": "With the coupling at H_i–O_i(0) instead, HSE06 gives under 1e-24 cm².", "direct_multiphonon_cross_section_at_300_K_cm²": {"HSE06": 4.3e-23, "r²SCAN": 9.1e-22}, "in_HSE06": {"coupling_eV_per_u½Å": 0.0067, "coupling_taken_at": "H_i–O_i(-1)", "Sommerfeld_factor_at_300_K": 1.0, "coefficient_at_300_K_cm³_per_s": 7.2e-16, "cross_section_cm²": {"150 K": 3.6e-24, "450 K": 5.1e-22}, "its_activation_energy_near_300_K_eV": 0.14}}, "hole_capture": {"reaction": "H_i–O_i(-1) + h⁺ → H_i–O_i(0)", "centre": "attractive", "energy_released_eV": {"HSE06": 2.96, "DD-r²SCAN": 4.82, "HISS": 3.64, "r²SCAN": 2.19}, "barrier_rests_on_an_extended_curve_in": "HSE06, DD-r²SCAN, HISS and r²SCAN", "Marcus's_barrier_eV": {"HSE06": 0.11, "DD-r²SCAN": 0.5, "HISS": 0.13, "r²SCAN": 0.02}, "emitted_light_eV": {"HSE06": 1.17, "DD-r²SCAN": 2.68, "HISS": 1.59, "r²SCAN": 0.71}, "its_width_at_0_K_eV": {"HSE06": 0.65, "DD-r²SCAN": 0.68, "HISS": 0.67, "r²SCAN": 0.56}, "absorbed_light_that_frees_the_carrier_eV": {"HSE06": 5.24, "DD-r²SCAN": 7.78, "HISS": 6.57, "r²SCAN": 4.32}, "doubts_on_the_cross_section": "With the coupling at H_i–O_i(-1) instead, HSE06 gives 7.1e-17 cm². An attractive centre often captures much faster through its hydrogen-like states. A value over 1.0e-14 cm² passes what s-wave scattering allows at 300 K, so it only shows that the capture is very fast.", "direct_multiphonon_cross_section_at_300_K_cm²": {"HSE06": 2.5e-15, "r²SCAN": 3.8e-14}, "in_HSE06": {"coupling_eV_per_u½Å": 0.017, "coupling_taken_at": "H_i–O_i(0)", "Sommerfeld_factor_at_300_K": 63.0, "coefficient_at_300_K_cm³_per_s": 1.4e-08, "cross_section_cm²": {"150 K": 2.5e-15, "450 K": 3.6e-15}, "its_activation_energy_near_300_K_eV": 0.01}}, "agreement_between_methods": {"the_level_lies": {"in the gap's lower half": "HSE06, DD-r²SCAN, HISS and r²SCAN"}, "the_lower_barrier_on_the_curves_is": {"the hole's": "HSE06, HISS and r²SCAN", "the electron's": "DD-r²SCAN"}, "the_electron's_capture_is": {"inverted": "HSE06, DD-r²SCAN, HISS and r²SCAN"}, "the_hole's_capture_is": {"inverted": "HSE06, DD-r²SCAN, HISS and r²SCAN"}, "range_of_λ_among_the_hybrids_as_percent_of_its_mean": 22}, "atoms_in_HSE06": {"orbital_that_takes_the_carrier": "By Löwdin's projections at x = 0.4 and one k-point, which can make like atoms differ, it has 66% on O1 (mostly p), 24% on O3 (mostly p) and 6% on O4 (mostly p), and 0% on the half of the atoms that is furthest from the defect.", "bonds_and_near_distances_that_change_most_Å_from_0_to_-1": ["O1–O3 2.08 → 2.36", "Si1–O1 1.953 → 1.736", "Si1–O7 1.653 → 1.734", "Si1–O5 1.630 → 1.682", "Si1–O6 1.629 → 1.669", "Si2–O3 1.639 → 1.606", "Si1–O3 1.682 → 1.707"], "columns": "atom | place at x = 0, in Å from the defect's middle | move to x = 1, in Å | moments at x = 0 and 1, in μB | Bader charges likewise", "nearest_atoms": ["O1 | -0.21 0.42 0.11 | -0.16 0.35 0.17 | 0.66 0.00 | -0.85 -1.40", "H1 | 0.21 -0.42 -0.11 | -0.23 0.32 0.40 | 0.01 0.00 | 0.62 0.57", "O2 | 1.63 -1.71 -0.38 | 0.02 -0.04 0.01 | 0.00 0.00 | -1.67 -1.68", "Si1 | -0.97 1.29 -1.47 | 0.00 -0.06 0.18 | 0.01 0.00 | 3.35 3.34", "O3 | -1.87 -0.07 -1.05 | -0.08 -0.09 -0.16 | 0.23 0.00 | -1.51 -1.67", "O4 | 1.93 0.51 0.97 | 0.08 -0.02 0.03 | 0.06 0.00 | -1.64 -1.69", "O5 | -1.03 2.62 -0.53 | -0.06 0.15 -0.10 | 0.00 0.00 | -1.66 -1.65", "O6 | 0.45 1.02 -2.22 | 0.01 -0.03 0.11 | 0.00 0.00 | -1.68 -1.67", "Si2 | -2.63 -0.74 0.24 | 0.07 0.01 -0.08 | 0.01 0.00 | 3.35 3.34", "O7 | -1.92 1.78 -2.73 | 0.05 -0.02 0.06 | 0.00 0.00 | -1.67 -1.66"]}, "curves_in_HSE06": {"columns": "x | Q in u½Å | the cell's energy in eV above its own minimum, of H_i–O_i(0) | of H_i–O_i(-1). Brackets mark a point that the curve leaves out, as one charge's electrons are changing their state there or before it, and a dash one that wasn't obtained.", "points": ["-1.26 | -4.06 | 2.615 | 8.123", "-0.94 | -3.02 | 1.411 | 6.306", "-0.62 | -2.00 | 0.606 | 4.653", "-0.30 | -0.98 | 0.142 | 3.164", "0.00 | 0.00 | 0.000 | 1.946", "0.20 | 0.64 | 0.061 | 1.278", "0.40 | 1.28 | 0.241 | 0.736", "0.60 | 1.93 | 0.540 | 0.333", "0.80 | 2.57 | 0.951 | 0.085", "1.00 | 3.21 | 1.456 | 0.000", "1.26 | 4.04 | (2.093) | 0.144", "1.53 | 4.90 | – | 0.600", "1.81 | 5.80 | – | 1.394", "2.10 | 6.76 | – | 2.586"]}, "host_crystal": {"primitive_cell_Å": ["4.9192 0.0000 0.0000", "-2.4596 4.2602 0.0000", "0.0000 0.0000 5.4160"], "supercell_matrix": [[-2, 1, 0], [-2, -3, 0], [2, 1, 2]], "nearest_image_Å": 13, "means_over_directions_in_r²SCAN": {"optical_permittivity": 2.4, "static_permittivity": 4.5, "mean_longitudinal_optical_phonon_meV": 124}, "masses_of_one_band_and_valley_in_HSE06": {"electron": {"density_of_states": 0.49, "harmonic_mean": 0.49}, "hole": {"density_of_states": 4.2, "harmonic_mean": 3.0}}}, "notes_on_the_results": {"notes_with_values_in_HSE06_unless_they_name_another_method": ["This H_i–O_i(-1) lies 0.18 eV above the lowest that was found at that charge, and so is metastable. The level between the two charges' lowest states is at 2.78 eV from the valence band's edge.", "In DD-r²SCAN and HISS an atom ended over 0.25 Å from its start, so the values are for another structure than HSE06's.", "A level that involves a strongly relaxed state can depend on the cell. "]}, "run_times": ["HSE06 relaxation and search for lower electronic states in our DFT code, 4 runs (146 atoms): 19 to 45 s each on one H100.", "HSE06 in our DFT code: both charges' relaxations, the points of both curves, and the searches for lower electronic states (146 atoms): 118 s on one H100.", "HSE06 relaxation of the perfect supercell, and band edges in the primitive cell, in our DFT code (144 atoms): 15 s on one H200.", "HSE06 electron–phonon couplings with the band edges in our DFT code (146 atoms): 111 s on one H100.", "DD-r²SCAN in our DFT code: both charges' relaxations, the points of both curves, and the searches for lower electronic states (146 atoms): 204 s on one H100.", "DD-r²SCAN relaxation of the perfect supercell, and band edges in the primitive cell, in our DFT code (144 atoms): 14 s on one H200.", "HISS in our DFT code: both charges' relaxations, the points of both curves, and the searches for lower electronic states (146 atoms): 172 s on one H100.", "HISS relaxation of the perfect supercell, and band edges in the primitive cell, in our DFT code (144 atoms): 24 s on one H200.", "r²SCAN in our DFT code: both charges' relaxations, the points of both curves, and the searches for lower electronic states (146 atoms): 327 s on 32 vCPUs (AMD EPYC).", "r²SCAN relaxation of the perfect supercell, and band edges in the primitive cell, in our DFT code (144 atoms): 10 s on 32 vCPUs (AMD EPYC)."]}